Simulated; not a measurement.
{"formula": "MnCr2Te4", "space_group": "Fd-3m", "property": "electric field gradients and quadrupole couplings", "method": {"name": "r²SCAN+rVV10", "program": "dft", "known_error": "In our tests on 74 crystals, none a known magnet or with a U, 83 quadrupole couplings lay typically 10% from the measured ones, but small ones can be far off, and in four salts with nearly degenerate d orbitals Fe's Mössbauer splittings were mostly 1.6 to 3 times too large."}, "notes": ["The gradients are for atoms at rest. Vzz is the tensor's principal value of largest size. A coupling is the size of eQVzz/h, for the isotope's tabulated quadrupole moment Q (Stone, IAEA, INDC(NDS)-0833, 2021).", "Spin–orbit coupling is left out, which can move the gradients at and beside Te. In our tests it moved some heavy elements' by next to nothing, and Bi's in Bi₂Se₃ by over half.", "The gradients are those of the magnetic state, whose order, uneven filling of the orbitals or slight distortion can give a site a gradient or an asymmetry that the structure's symmetry forbids. Where it makes a site's atoms differ, the largest is given. An NQR line leaves out the hyperfine field of that order, which would split it.", "The remaining notes are on the crystal's structure and ground state.", "r²SCAN+rVV10 can give a metal moments that are too large, or that the real one lacks, and can choose the wrong order."], "caution": "Some of these results are doubtful; see the notes after them.", "values": {"sites": {"Mn": {"Vzz_1e21_V_per_m2": 0.0}, "Cr": {"Vzz_1e21_V_per_m2": -1.06, "asymmetry": 0.0, "Vzz_axis": "along ⟨111⟩", "isotope": "53Cr", "quadrupole_coupling_size_MHz": 3.84, "highest_NQR_line_MHz": 1.92}, "Te": {"Vzz_1e21_V_per_m2": 2.76, "asymmetry": 0.0}}}, "structure": {"origin_choice": 2, "cell": {"a": 11.465}, "sites": [["Mn", "8a", 0.125, 0.125, 0.125], ["Cr", "16d", 0.5, 0.5, 0.5], ["Te", "32e", 0.2602, 0.2602, 0.2602]], "relaxed_in": "r²SCAN+rVV10", "starting_structure": "a guess, made by putting other elements into another crystal's structure, and relaxing or resizing it with learned potentials"}, "ground_state": {"method": "r²SCAN+rVV10", "program": "dft", "energy_above_hull_meV_per_atom": 0, "magnetic_order": "ferromagnetic"}, "notes_on_the_results": {"notes": ["Among the atoms of Cr, Vzz lies along 4 different directions.", "By Löwdin's projections, Cr's d orbitals hold 4.81 electrons, and dxy + dx²−y² − (dxz + dyz)/2 − dz² is −0.02, with z along the axis of Vzz. These counts move charge from anions to cations, so they compare only between sites with like neighbours, and to about 0.03 electron. A positive imbalance makes Vzz more positive, but uneven p orbitals, which aren't counted, often outweigh it.", "At Te, a coarser mesh of k-points may change the gradient by up to a quarter, or by 0.04 × 10²¹ V/m² where it is small.", "The remaining notes are on the crystal's structure and ground state.", "The Mn ions lie on a symmetry axis and, by a rough count from the net moment, may have their d level partly filled, and no run started from a Jahn–Teller distortion that alternates from ion to ion. So r²SCAN+rVV10 could have missed a gap that needs such a distortion, or an order of the orbitals or charges.", "The ground state's bands, in r²SCAN+rVV10, touch or overlap only slightly, and that functional can close a real gap.", "Spin–orbit coupling takes the ground state's density of states at the Fermi level from 0.07 to 0.11 per eV per atom."]}, "run_times": {"this_property": ["r²SCAN+rVV10 single point with electric field gradients, 2 runs (14 atoms, spin-polarised): 31 s (6×6×6 k-mesh) and 34 s (8×8×8 k-mesh) on 16 vCPUs (Intel Xeon).", "r²SCAN+rVV10 single point (14 atoms, 6×6×6 k-mesh, spin-polarised): 16 s on 16 vCPUs (AMD EPYC).", "Together these used 22 vCPU-minutes."]}}